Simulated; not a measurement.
{"formula": "Sr2Ir3ZnGa4", "space_group": "P-4m2", "property": "Bader charges", "method": {"name": "r²SCAN, with Bader's analysis of the density", "program": "our DFT code", "known_error": "In our tests on over 100 crystals, our DFT code's and VASP's mean charges of an element differed by 0.01 e in the median, and by about 0.3 e at most, in perchlorates, where our DFT code's match a calculation with all the electrons."}, "notes": ["Sites are numbered by element in the order of the structure's list, and are given only where an element's atoms differ by 0.05 e or more.", "A Bader charge is not an oxidation state: in a salt it's usually smaller, and in an alloy it also counts how the atoms share the space.", "Our own script averages the atoms' charges, and gives any maximum of the density on a bond between two like atoms of a non-metal or metalloid to those atoms.", "Electrons between the atoms, as in an electride, count as an atom's unless the density has a maximum there.", "The values leave out spin–orbit coupling."], "structure": {"cell": {"a": 4.275, "c": 10.518}, "sites": [["Sr", "2g", 0, 0.5, 0.2524], ["Ir", "1a", 0, 0, 0], ["Ir", "2g", 0, 0.5, 0.6282], ["Zn", "1b", 0.5, 0.5, 0], ["Ga", "1c", 0.5, 0.5, 0.5], ["Ga", "1d", 0, 0, 0.5], ["Ga", "2g", 0, 0.5, 0.8687]], "relaxed_in": "r²SCAN", "starting_structure": "a calculated one from the Alexandria database"}, "values": {"mean_charges_e": {"Sr": 1.4, "Ir": -1.36, "Zn": 0.06, "Ga": 0.31}, "charges_of_unlike_sites_e": {"Ir1": -1.22, "Ir2": -1.44, "Ga1": 0.5, "Ga2": 0.5, "Ga3": 0.12}, "mean_basin_volumes_Å3": {"Sr": 17.5, "Ir": 26.3, "Zn": 16.2, "Ga": 15.5}}, "ground_state": {"method": "r²SCAN", "program": "our DFT code", "energy_above_hull_meV_per_atom": 67, "magnetic_order": "none"}, "run_times": {"this_property": ["Our DFT code, r²SCAN single point with Bader charges (10 atoms, 432 k-points): 35 s on 4 vCPUs (AMD EPYC)."]}}